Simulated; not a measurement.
{"formula": "Sr2FeRuO6", "space_group": "Fm-3m", "property": "magnetic ordering temperature, exchange couplings and magnons", "method": {"name": "r²SCAN linear response, with a classical Monte Carlo", "program": "The DFT code and UppASD 6.0.2"}, "notes": ["These values belong to the calculated collinear order, which may well not be the real one, and another order would have others.", "The spins are turned slightly, with all the electrons free to relax, and the energy is mapped on E = −Σ J e·e over pairs of unit vectors, so a positive J favours parallel spins.", "The response leaves out the U with which the crystal was relaxed.", "The model leaves out anisotropy, which can hold a collinear order against a small gain.", "The Curie–Weiss temperature is much rougher than an ordering temperature, and can have the wrong sign where couplings compete.", "A coupling's neighbours are the number of such pairs that an atom of its first site has, on average.", "The remaining notes are on the crystal's structure and ground state.", "r²SCAN+U can choose the wrong magnetic order, or give one to a crystal that really has none."], "caution": "Some of these results are doubtful; see the notes after them.", "structure": {"cell": {"a": 7.853}, "sites": [["Sr", "8c", 0.25, 0.25, 0.25], ["Fe", "4a", 0, 0, 0], ["Ru", "4b", 0.5, 0.5, 0.5], ["O", "24e", 0.253, 0, 0]], "relaxed_in": "r²SCAN+U (U = 2.5 eV on Fe)", "starting_structure": "a calculated one from the Materials Project"}, "values": {"neel_temperature_K": null, "mean_field_temperature_K": null, "curie_weiss_temperature_K": -386, "model_keeps_the_order": false, "magnon_bandwidth_meV": null, "mean_spins_with_what_they_induce_μB": {"Fe": 4.67, "Ru": 2.85}, "chief_couplings": [{"pair": "Fe–Ru", "distance_Å": 3.93, "neighbours": 3, "spins": "opposed", "J_meV": -11.3}, {"pair": "Fe–Ru", "distance_Å": 3.93, "neighbours": 3, "spins": "parallel", "J_meV": 0.4}, {"pair": "Fe–Fe", "distance_Å": 5.55, "neighbours": 6, "spins": "parallel", "J_meV": -1.6}, {"pair": "Fe–Fe", "distance_Å": 5.55, "neighbours": 6, "spins": "opposed", "J_meV": 0.3}, {"pair": "Fe–Fe", "distance_Å": 7.85, "neighbours": 6, "spins": "opposed", "J_meV": -9.3}, {"pair": "Ru–Ru", "distance_Å": 5.55, "neighbours": 6, "spins": "parallel", "J_meV": -9.7}, {"pair": "Ru–Ru", "distance_Å": 5.55, "neighbours": 6, "spins": "opposed", "J_meV": -7.0}, {"pair": "Ru–Ru", "distance_Å": 7.85, "neighbours": 6, "spins": "opposed", "J_meV": 1.0}]}, "ground_state": {"method": "r²SCAN+U", "program": "dft", "energy_above_hull_meV_per_atom": 0, "magnetic_order": "antiferromagnetic"}, "notes_on_the_results": {"notes": ["In this calculation it is an insulator. The moment on O (0.24 μB) counts as induced, and not as a spin. Induced moments are by Hirshfeld's partitioning.", "All of one atom's couplings add up to: Fe +79.0, Ru +15.0 meV. In such a sum each counts as positive where it favours this order. The model fades them out between 7 and 14 Å, and each sum is of the faded ones, though the chief couplings are given whole. Pairs that the crystal's symmetry relates have different couplings in this order, which no Heisenberg model on a rigid lattice would give. One cause may be that the order strains the cell, so that the pairs' lengths differ from those listed by up to 0.02 Å. The couplings are therefore averaged, and then add up to: Fe +53.9, Ru −5.01 meV. In the model, parallel spins lie 68 meV per spin above this order, with the structure held.", "Cooled in UppASD, the model ends in a spiral or canted state, 11 meV per spin below this order. That gain is 48.3% of the cooled state's energy. In that state the Fe–Ru pairs at 3.93 Å that are parallel in this order have a mean cosine of −0.03, and the Ru–Ru pairs at 5.55 Å that are parallel in this order have a mean cosine of −0.33. That is for the averaged couplings. With those that were calculated, a small turn lowers this order's energy markedly, so a canted state or another order may lie lower.", "In a classical Monte Carlo (UppASD) the cooled state orders at 144 K, against 209 K in mean field. Since that state isn't the collinear order that was calculated, neither of its temperatures is given as a value. Couplings from small turns may not hold so far from the calculated order, so they suggest only that turning some spins would lower it.", "The response is on a k-mesh of 108 points, with a smearing of 0.05 eV.", "With the same couplings, quantum spins that all had one S would have mean-field and Curie–Weiss temperatures (S + 1)/S times as large as these classical ones. But the model's moments differ in size, and if the real spins do too, no such factor holds.", "For Cr, Mn, Fe and Ni, r²SCAN's couplings are usually too strong (judging by Alaei et al., arXiv:2504.15764). Classical spins order too low, which partly hides that in the temperature.", "The remaining notes are on the crystal's structure and ground state.", "In its magnetic order, a distortion shifts atoms by up to 0.03 Å, which is averaged out in the structure that is given.", "The crystal has moments on Ru, which has no U, and in our tests on such compounds the gap in r²SCAN+U was typically a third of HSE06's.", "The ground state leaves out spin–orbit coupling, which is strong on Ru, and can change or remove the moments, and with them the order and any gap."]}, "run_times": {"this_property": ["r²SCAN single point (20 atoms, 64 k-points, spin-polarised, light settings): 18 s on 4 vCPUs (AMD EPYC).", "r²SCAN single point with exchange couplings (20 atoms, 108 k-points, spin-polarised): 8.5 min on 16 vCPUs (Intel Xeon).", "UppASD, classical Heisenberg Monte Carlo temperature scan with the model's ground state (4 spins and 356 couplings per cell, supercells of some thousands of spins): 2.6 min on 2 vCPUs (AMD EPYC).", "Together these used 2.4 vCPU-hours."]}}